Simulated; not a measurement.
{"formula": "Ta2FeCo9", "space_group": "P4/mmm", "property": "Bader charges", "method": {"name": "r²SCAN, with Bader's analysis of the density", "program": "our DFT code", "known_error": "In our tests on over 100 crystals, our DFT code's and VASP's mean charges of an element differed by 0.01 e in the median, and by about 0.3 e at most, in perchlorates, where our DFT code's match a calculation with all the electrons."}, "notes": ["Sites are numbered by element in the order of the structure's list, and are given only where an element's atoms differ by 0.05 e or more.", "A Bader charge is not an oxidation state: in a salt it's usually smaller, and in an alloy it also counts how the atoms share the space.", "Our own script averages the atoms' charges, and gives any maximum of the density on a bond between two like atoms of a non-metal or metalloid to those atoms.", "Electrons between the atoms, as in an electride, count as an atom's unless the density has a maximum there.", "The values leave out spin–orbit coupling.", "The remaining notes are on the crystal's structure and ground state.", "r²SCAN puts the magnetic metals Cr, Fe and Co too low in energy beside many of their compounds, so one that has been made can seem unstable, most of all where that element is among its competing phases.", "r²SCAN can give a metal moments that are too large, or that the real one lacks, and can choose the wrong order."], "structure": {"cell": {"a": 3.59, "c": 10.859}, "sites": [["Ta", "2g", 0, 0, 0.3349], ["Fe", "1a", 0, 0, 0], ["Co", "1c", 0.5, 0.5, 0], ["Co", "2e", 0, 0.5, 0.5], ["Co", "2h", 0.5, 0.5, 0.3317], ["Co", "4i", 0, 0.5, 0.1574]], "relaxed_in": "r²SCAN", "starting_structure": "a calculated one from the Alexandria database"}, "values": {"mean_charges_e": {"Ta": 1.25, "Fe": 0.31, "Co": -0.31}, "charges_of_unlike_sites_e": {"Co1": -0.11, "Co2": -0.45, "Co3": -0.46, "Co4": -0.22}, "mean_basin_volumes_Å3": {"Ta": 12.4, "Fe": 10.5, "Co": 11.6}}, "ground_state": {"method": "r²SCAN", "program": "our DFT code", "energy_above_hull_meV_per_atom": 64, "magnetic_order": "ferromagnetic"}, "run_times": {"this_property": ["Our DFT code, r²SCAN single point with Bader charges (12 atoms, 588 k-points, spin-polarised): 78 s on 16 vCPUs (Intel Xeon)."]}}